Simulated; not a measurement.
{"material": "amorphous SiO₂/largely crystalline HfO₂ with an oxide layer of 75% Pm and 25% Sn", "family": "dipole layers between amorphous silica and largely crystalline hafnia", "design": {"dopant": "Sn", "codopant": "Pm", "share": 75}, "added_cations_1e14_per_cm2": {"Pm": 5.44, "Sn": 1.81}, "method": "Learned potentials made this structure. NEP89 quenched the two films, and PET-MAD relaxed them, and then, with every mass set to 25 u, melted the middle of the stack at 5000 K, held it at 3200 K for 4.5 ps, cooled it to 1400 K in 9 ps and then to 100 K, and relaxed it. r²SCAN in our DFT code at 500 eV (PAW, Γ point, dipole correction) then relaxed it for up to 12 steps, towards 0.12 eV/Å. Atoms tagged 0 stayed where the potentials put them, and those tagged 2 moved as one body. The undoped stacks' and crystalline oxides' values were calculated beforehand in our DFT code, with the same PAW files. A threshold shift is the vacuum step of a blank, which is the same stack with a layer of HfO₂, less this stack's. The learned potential is poor for open 4f shells, so it melted La in place of Pm, and only the DFT relaxation tells the two apart. There Pm is trivalent, with its 4f electrons held in the core, so their levels are left out of the gap.", "check_against_measurements": "This method missed its check: for six elements, differences between mean shifts were 0.32 V off, where 0.25 was allowed and predicting no change gives 0.44. That supports a large change's direction, and not its size. The other quantities are unchecked. No measured shift was compared for Pm. No measured shift was compared for Sn.", "limits": "There is no silicon channel, gate metal or fixed charge, and the layer was put at the interface by hand. The potentials have no explicit long-range electrostatics. PET-MAD's energies favour large dipoles more than r²SCAN's do, so it probably exaggerates differences between layers. The slab's free faces can set its gap. The melt's height is fixed by an assumed volume for each oxide, which the added thickness mostly repeats.", "note": "This is one small glass. Its step scatters from glass to glass by 0.6 to 1.2 V, depending on the layer, so only the mean of many is a prediction. A state's shares are as our DFT code divides it among the atoms, and another division would give other shares.", "caution": "Some of these results are doubtful; see the notes after them.", "zero_of_the_shifts": "The blank only adds HfO₂ to HfO₂, which should shift nothing, yet its vacuum step lies 0.26 ± 0.05 V from that of the stack with no layer, for an unknown cause. So the zero of these shifts is unsure by about that much, and those from the blank were mostly more negative than the measured ones.", "threshold_shift_of_all_cells_V": {"mean": -0.425, "standard_error": 0.08, "cells": 123, "mean_from_the_stack_with_no_layer": -0.168}, "r2SCAN": {"vacuum_step_hafnia_less_silica_eV": -1.7, "slab_gap_eV": 3.787, "highest_filled_state_shares": {"O": 0.95, "Si": 0.02, "Hf": 0.0, "Pm": 0.02, "Sn": 0.01}, "lowest_empty_state_shares": {"O": 0.42, "Si": 0.0, "Hf": 0.57, "Pm": 0.01, "Sn": 0.0}, "threshold_shift_V": -0.002, "largest_force_left_eV_per_angstrom": 0.081, "dopants": {"Pm": {"effective_coordination_number": 5.66, "oxygen_bond_angstrom": 2.376, "share_of_its_oxygens_on_Si": 0.5, "share_of_its_oxygens_on_Hf": 0.42}, "Sn": {"effective_coordination_number": 4.91, "oxygen_bond_angstrom": 2.027, "share_of_its_oxygens_on_Si": 0.3, "share_of_its_oxygens_on_Hf": 0.4}}, "Si_O_Si_bridges": 41, "oxygens_on_one_Si": 14, "O_O_bonds": 0}, "structure_from_the_learned_potentials": {"cell_angstrom": [10.5, 10.5, 29.0], "elements": "O O O O O Si Si Si Si O Si Si O O O O O O O O Si Si O O Si Si O O O O Si O O Si Si O O Si O O Si Si Si Si O Si O O O O O O Si Si O O O Si O O O O O Si O O O O O Si O O Hf O Hf Hf Hf Hf O O O O O O O O O O O Hf O O O O O O O O O O O O O O Hf Hf Hf O O O O O Hf Hf Hf O O O O O Hf Hf Hf Hf Hf Hf O Hf O Hf Hf O O O O O Hf Hf O O Hf O O O O Pm Pm O O O Sn O O O Pm O Pm O O O O Pm O Pm Sn", "tags": "011010011110010011100101011000111100001111111011100001110000000000111001221111211121211221222121121212211212212121211212122122221122111121222112111111111111111111111", "positions_angstrom": [[1.5, 6.109, 8.467], [9.524, 1.747, 11.774], [10.439, 9.736, 11.592], [9.453, 1.032, 5.14], [10.36, 7.607, 10.014], [4.208, 8.184, 6.145], [9.647, 2.476, 5.935], [7.834, 4.595, 14.201], [0.571, 8.253, 11.332], [4.346, 9.319, 10.799], [8.119, 4.733, 9.339], [3.072, 6.487, 8.334], [7.533, 4.379, 7.836], [9.272, 5.704, 11.829], [8.498, 3.562, 5.521], [2.8, 2.696, 7.459], [2.401, 1.753, 9.826], [2.018, 3.845, 11.75], [7.503, 7.67, 12.245], [9.347, 2.106, 7.498], [7.524, 4.675, 6.25], [8.374, 2.87, 11.889], [7.769, 8.031, 7.579], [5.117, 0.59, 12.961], [6.704, 9.218, 7.608], [0.0, 6.593, 8.759], [6.935, 5.268, 12.948], [3.265, 4.152, 5.375], [8.193, 6.123, 5.865], [9.105, 8.671, 5.339], [2.666, 2.423, 11.33], [1.536, 1.475, 18.112], [9.087, 0.386, 9.639], [2.367, 1.85, 16.752], [9.963, 10.041, 5.651], [0.976, 9.902, 5.132], [5.645, 8.907, 6.424], [2.952, 1.328, 8.324], [6.023, 0.82, 10.533], [4.181, 7.103, 12.282], [7.754, 6.187, 11.746], [3.622, 7.83, 10.958], [9.173, 0.233, 11.254], [5.583, 1.646, 11.843], [9.601, 5.292, 9.024], [2.338, 2.895, 5.902], [2.397, 4.841, 18.671], [3.757, 6.744, 9.772], [4.329, 2.656, 11.512], [3.351, 7.867, 7.498], [0.69, 3.065, 5.77], [9.98, 10.101, 7.273], [4.397, 5.188, 6.013], [5.128, 10.269, 9.714], [5.961, 9.107, 9.011], [7.417, 5.791, 17.394], [5.934, 4.643, 5.81], [2.359, 10.478, 5.747], [3.961, 5.355, 7.581], [3.424, 9.337, 5.325], [2.252, 0.192, 7.379], [2.692, 1.472, 5.152], [4.458, 0.77, 8.587], [8.807, 7.499, 6.472], [10.143, 7.243, 7.335], [4.354, 6.725, 5.398], [2.11, 8.348, 10.949], [8.26, 3.474, 10.374], [6.852, 2.501, 12.313], [9.003, 0.622, 8.055], [7.481, 0.161, 7.625], [0.477, 7.515, 12.771], [3.932, 4.988, 23.439], [5.082, 3.237, 23.864], [8.49, 8.563, 19.858], [5.402, 6.391, 16.829], [3.871, 4.906, 19.956], [0.405, 4.933, 19.416], [10.332, 3.247, 23.868], [6.753, 3.795, 15.092], [3.487, 9.324, 14.145], [1.782, 3.192, 16.098], [2.64, 3.245, 23.815], [3.866, 2.003, 17.375], [5.402, 4.988, 22.05], [5.931, 0.712, 15.861], [3.428, 6.826, 17.039], [5.401, 8.49, 22.048], [10.328, 10.246, 23.863], [5.363, 2.574, 16.041], [7.887, 10.244, 23.814], [7.929, 8.494, 21.856], [5.403, 1.491, 22.045], [9.201, 6.428, 19.278], [2.637, 10.242, 23.811], [9.326, 10.361, 19.778], [7.732, 1.089, 17.993], [2.681, 1.497, 21.856], [1.208, 3.245, 20.284], [2.679, 8.495, 21.851], [9.156, 3.684, 19.221], [5.079, 10.24, 23.861], [5.077, 6.738, 23.863], [6.786, 9.845, 20.15], [5.315, 8.61, 19.51], [1.267, 10.246, 22.338], [8.281, 1.836, 19.702], [7.93, 4.992, 21.858], [10.328, 6.743, 23.864], [5.258, 6.708, 14.89], [7.885, 6.747, 23.814], [0.345, 5.478, 17.368], [6.521, 3.241, 22.338], [7.465, 5.138, 19.396], [1.271, 3.247, 22.34], [4.418, 4.552, 16.281], [6.786, 7.032, 20.179], [7.932, 1.496, 21.857], [8.52, 8.564, 17.81], [7.889, 3.244, 23.815], [2.248, 8.461, 19.673], [3.93, 8.49, 23.436], [9.18, 8.493, 23.442], [9.253, 6.625, 16.883], [6.517, 6.74, 22.339], [9.183, 4.993, 23.442], [2.636, 6.745, 23.807], [3.935, 1.49, 23.439], [1.2, 6.738, 20.232], [2.416, 5.015, 16.623], [6.518, 10.242, 22.338], [0.152, 8.495, 22.052], [5.457, 5.184, 18.796], [6.861, 3.219, 20.195], [1.527, 8.736, 17.872], [3.995, 2.97, 20.067], [9.184, 1.496, 23.443], [2.817, 1.411, 19.736], [0.153, 1.499, 22.052], [2.681, 4.99, 21.854], [1.266, 6.744, 22.335], [8.861, 3.624, 13.299], [3.875, 10.025, 19.497], [0.151, 4.994, 22.05], [2.159, 0.608, 15.693], [2.205, 8.15, 15.594], [9.146, 8.899, 13.881], [2.206, 5.77, 14.739], [8.006, 10.227, 12.211], [1.485, 10.272, 20.279], [7.276, 9.966, 16.628], [3.913, 7.204, 19.854], [2.234, 1.287, 12.423], [5.78, 8.406, 17.606], [4.417, 5.063, 13.616], [7.23, 5.806, 10.219], [10.371, 10.327, 17.523], [10.322, 7.91, 15.789], [7.205, 8.616, 15.14], [9.045, 10.494, 15.722], [4.124, 2.536, 14.539], [5.709, 8.736, 13.354], [8.845, 5.598, 14.996], [0.485, 5.095, 13.071], [3.327, 0.765, 13.956]]}, "structure_after_r2SCAN": {"cell_angstrom": [10.5, 10.5, 29.0], "elements": "O O O O O Si Si Si Si O Si Si O O O O O O O O Si Si O O Si Si O O O O Si O O Si Si O O Si O O Si Si Si Si O Si O O O O O O Si Si O O O Si O O O O O Si O O O O O Si O O Hf O Hf Hf Hf Hf O O O O O O O O O O O Hf O O O O O O O O O O O O O O Hf Hf Hf O O O O O Hf Hf Hf O O O O O Hf Hf Hf Hf Hf Hf O Hf O Hf Hf O O O O O Hf Hf O O Hf O O O O Pm Pm O O O Sn O O O Pm O Pm O O O O Pm O Pm Sn", "tags": "011010011110010011100101011000111100001111111011100001110000000000111001221111211121211221222121121212211212212121211212122122221122111121222112111111111111111111111", "positions_angstrom": [[1.5, 6.109, 8.467], [9.518, 1.757, 11.765], [10.377, 9.725, 11.606], [9.453, 1.032, 5.14], [10.34, 7.618, 9.985], [4.208, 8.184, 6.145], [9.647, 2.476, 5.935], [7.766, 4.64, 14.08], [0.562, 8.28, 11.28], [4.36, 9.338, 10.789], [8.116, 4.735, 9.322], [3.072, 6.487, 8.334], [7.533, 4.379, 7.836], [9.196, 5.81, 11.782], [8.498, 3.562, 5.521], [2.8, 2.696, 7.459], [2.391, 1.803, 9.796], [2.037, 3.933, 11.715], [7.338, 7.678, 12.156], [9.347, 2.106, 7.498], [7.524, 4.675, 6.25], [8.363, 2.872, 11.863], [7.769, 8.031, 7.579], [5.102, 0.599, 12.881], [6.704, 9.218, 7.608], [-0.003, 6.587, 8.748], [6.84, 5.228, 12.811], [3.265, 4.152, 5.375], [8.193, 6.123, 5.865], [9.105, 8.671, 5.339], [2.666, 2.496, 11.28], [1.16, 1.654, 17.698], [9.123, 0.403, 9.623], [2.053, 2.034, 16.386], [9.963, 10.041, 5.651], [0.976, 9.902, 5.132], [5.645, 8.907, 6.424], [2.952, 1.328, 8.324], [6.033, 0.867, 10.484], [4.06, 7.148, 12.228], [7.659, 6.201, 11.669], [3.565, 7.887, 10.897], [9.15, 0.262, 11.226], [5.577, 1.684, 11.793], [9.605, 5.285, 9.017], [2.338, 2.895, 5.902], [2.309, 4.987, 18.3], [3.749, 6.762, 9.762], [4.335, 2.715, 11.455], [3.351, 7.867, 7.498], [0.69, 3.065, 5.77], [9.98, 10.101, 7.273], [4.397, 5.188, 6.013], [5.147, 10.289, 9.701], [5.966, 9.109, 9.012], [7.302, 6.021, 17.032], [5.934, 4.643, 5.81], [2.359, 10.478, 5.747], [3.961, 5.355, 7.581], [3.424, 9.337, 5.325], [2.252, 0.192, 7.379], [2.692, 1.472, 5.152], [4.458, 0.77, 8.587], [8.807, 7.499, 6.472], [10.143, 7.243, 7.335], [4.354, 6.725, 5.398], [2.078, 8.463, 10.832], [8.259, 3.479, 10.354], [6.852, 2.508, 12.299], [9.003, 0.622, 8.055], [7.481, 0.161, 7.625], [0.501, 7.525, 12.712], [3.835, 5.172, 22.976], [4.985, 3.42, 23.4], [8.406, 8.8, 19.422], [5.281, 6.588, 16.512], [3.803, 5.057, 19.559], [0.318, 5.132, 19.001], [10.234, 3.43, 23.404], [6.744, 3.832, 15.029], [3.43, 9.392, 14.027], [1.566, 3.378, 15.666], [2.542, 3.428, 23.351], [3.518, 2.189, 17.126], [5.305, 5.172, 21.586], [5.635, 0.836, 15.746], [3.262, 6.98, 16.611], [5.304, 8.673, 21.584], [10.231, 10.429, 23.399], [5.22, 2.749, 15.91], [7.789, 10.428, 23.35], [7.831, 8.677, 21.392], [5.306, 1.675, 21.582], [9.113, 6.648, 18.844], [2.54, 10.425, 23.347], [9.275, 10.558, 19.294], [7.702, 1.323, 17.533], [2.584, 1.68, 21.392], [1.101, 3.387, 19.826], [2.582, 8.679, 21.387], [9.067, 3.924, 18.785], [4.982, 10.424, 23.397], [4.979, 6.922, 23.399], [6.701, 10.051, 19.704], [5.197, 8.811, 19.11], [1.17, 10.43, 21.874], [8.256, 2.041, 19.239], [7.833, 5.176, 21.395], [10.23, 6.926, 23.4], [5.252, 6.761, 14.582], [7.788, 6.93, 23.35], [0.272, 5.674, 16.984], [6.423, 3.424, 21.875], [7.366, 5.323, 18.988], [1.173, 3.43, 21.876], [4.275, 4.686, 15.927], [6.673, 7.195, 19.753], [7.834, 1.679, 21.394], [8.39, 8.796, 17.399], [7.792, 3.428, 23.351], [2.162, 8.654, 19.183], [3.832, 8.673, 22.973], [9.083, 8.677, 22.978], [9.139, 6.815, 16.572], [6.419, 6.924, 21.875], [9.086, 5.176, 22.979], [2.538, 6.929, 23.343], [3.838, 1.674, 22.975], [1.102, 6.944, 19.78], [2.301, 5.16, 16.277], [6.421, 10.425, 21.874], [0.054, 8.679, 21.588], [5.37, 5.275, 18.367], [6.79, 3.38, 19.738], [1.422, 8.913, 17.397], [3.888, 3.136, 19.683], [9.086, 1.679, 22.979], [2.631, 1.634, 19.237], [0.056, 1.683, 21.588], [2.584, 5.174, 21.39], [1.168, 6.928, 21.871], [8.859, 3.679, 13.235], [3.754, 10.201, 19.027], [0.054, 5.178, 21.586], [1.941, 0.756, 15.374], [1.991, 8.168, 15.167], [8.967, 8.832, 13.598], [2.12, 5.866, 14.369], [7.928, 10.249, 12.091], [1.4, 10.449, 19.821], [7.188, 10.209, 16.206], [3.82, 7.371, 19.389], [2.211, 1.352, 12.336], [5.645, 8.521, 17.239], [4.297, 5.112, 13.42], [7.182, 5.807, 10.14], [10.25, 10.396, 17.017], [10.185, 8.13, 15.486], [7.064, 8.749, 14.857], [8.917, 10.625, 15.237], [4.089, 2.658, 14.33], [5.557, 8.742, 13.182], [8.77, 5.734, 14.762], [0.414, 5.097, 12.944], [3.322, 0.834, 13.849]]}, "notes_on_the_results": {"known_limit": "Where our DFT code holds a lanthanide's 4f shell in the core, it uses pslibrary's PAW files with an added f projector. That projector was set by agreement with VASP, so a repeat in VASP isn't wholly independent. "}, "run_times": ["melt and quench of 2 cells with the learned potential PET-MAD, 64 runs (165 atoms): 2,199 to 6,314 s each on 4 vCPUs (AMD EPYC, Intel Xeon).", "r²SCAN relaxation in our DFT code, 126 runs (165 atoms): 157 to 1,215 s each on 16 vCPUs (AMD EPYC, Intel Xeon).", "HSE06 single point in our DFT code, 4 runs (165 atoms): 413 to 1,012 s each on 16 vCPUs (AMD EPYC, Intel Xeon)."]}